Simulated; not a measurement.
{"formula": "NaLi2AsO4", "space_group": "Pmn2_1", "property": "lattice thermal conductivity", "of": {"temperature_K": 600}, "method": {"name": "the phonons' Boltzmann equation with three-phonon, four-phonon and isotope scattering, and wave-like tunnelling between branches, on forces from r²SCAN", "program": "The DFT code, phono3py 4.13 and FourPhonon 1.3, with our own scripts for the force constants", "known_error": "In our test of r²SCAN near 300 K on 7 crystals with such strongly damped phonons, it was typically a factor of 1.4 from the measured value, and mostly too low."}, "notes": ["The crystal is taken as perfectly ordered, and any mixing of its elements on one kind of site, as in a solid solution, would usually lower the conductivity, and greatly if their masses differ widely.", "The conductivity is a mean over directions, for the perfect lattice as it is at 0 K, whether or not that survives to this temperature.", "The force constants were fitted to the forces in 86 randomly displaced supercells, with Born charges found by perturbation theory with r²SCAN.", "The strongest bonds set the cubic forces' share, which says little of a loosely held atom.", "The carriers' medians are weighted by the heat that each mode carries, and that of the free path needn't be the product of the other two. These medians follow whichever modes still carry the heat, so more scattering can raise them.", "Branches are counted from the lowest at each wavevector.", "The phonons' mesh has 567 wavevectors, and a listed mode's share of the heat is that of all its equivalent wavevectors together. The modes nearest Γ also stand for the longer waves that the mesh misses, so their shares, and those of the lowest frequencies, depend on the mesh. The four-phonon rates are sampled at random, so the lifetime and share of a mode that is scattered mostly that way can be far off.", "Tunnelling between branches is in the conductivity, and is left out of the shares of the heat and of the medians.", "An element's sites are numbered in the order in which the structure lists them.", "Wavevectors q are in the reciprocal axes of the conventional cell.", "The remaining notes are on the crystal's structure and ground state.", "The gap in r²SCAN is typically 20 to 30% too narrow, by our tests."], "caution": "Some of these results are doubtful; see the notes after them.", "values": {"conductivity_W_per_m_K": 2.9, "conductivity_by_axis_W_per_m_K": {"a": 4.0, "b": 2.2, "c": 2.6}, "isotopically_pure_conductivity_W_per_m_K": 2.9, "conductivity_in_100_nm_grains_W_per_m_K": 2.5, "conductivity_by_axis_within_one_100_nm_grain_W_per_m_K": {"a": 3.4, "b": 1.9, "c": 2.3}, "frequency_below_which_heat_is_carried_in_100_nm_grains_cm-1": {"50%": 77, "90%": 279}, "percent_of_heat_by_the_lowest_three_branches_in_100_nm_grains": 67, "lattice_thermal_diffusivity_mm2_per_s": 0.88, "isochoric_heat_capacity_MJ_per_m3_K": 3.31, "heat_carriers": {"median_free_path_nm": 11, "median_speed_km_per_s": 3.3, "median_lifetime_ps": 3.6, "percent_of_heat_capacity_that_carries_half_the_heat": 0.8}, "frequency_below_which_heat_is_carried_cm-1": {"50%": 67, "90%": 259}, "percent_of_heat_by_frequency_cm-1": {"0 to 50": 34, "50 to 100": 37, "100 to 150": 10, "150 to 200": 4, "200 to 250": 3, "250 to 300": 5, "300 to 350": 1, "over 350": 5}, "percent_of_heat_by_branch": {"1": 22, "2": 30, "3": 21, "4": 4, "5": 3, "6": 1, "7 to 48": 20}, "modes_that_carry_the_most_heat": [{"branch": 3, "at": "q = (1/7, 1/9, 1/9)", "equivalent_wavevectors": 8, "frequency_cm-1": 74, "speed_km_per_s": 5.8, "lifetime_ps": 3.7, "percent_of_heat": 2.6}, {"branch": 2, "at": "q = (1/7, 0, 0)", "equivalent_wavevectors": 2, "frequency_cm-1": 26, "speed_km_per_s": 3.8, "lifetime_ps": 27, "percent_of_heat": 2.5}, {"branch": 2, "at": "q = (0, 1/9, 0)", "equivalent_wavevectors": 2, "frequency_cm-1": 28, "speed_km_per_s": 3.9, "lifetime_ps": 24, "percent_of_heat": 2.4}, {"branch": 2, "at": "q = (0, 0, 1/9)", "equivalent_wavevectors": 2, "frequency_cm-1": 28, "speed_km_per_s": 3.7, "lifetime_ps": 24, "percent_of_heat": 2.4}, {"branch": 2, "at": "q = (1/7, 1/9, 0)", "equivalent_wavevectors": 4, "frequency_cm-1": 32, "speed_km_per_s": 3.5, "lifetime_ps": 16, "percent_of_heat": 2.2}, {"branch": 3, "at": "q = (1/7, 1/9, 0)", "equivalent_wavevectors": 4, "frequency_cm-1": 63, "speed_km_per_s": 6.2, "lifetime_ps": 4.9, "percent_of_heat": 2.1}, {"branch": 1, "at": "q = (1/7, 0, 0)", "equivalent_wavevectors": 2, "frequency_cm-1": 26, "speed_km_per_s": 3.8, "lifetime_ps": 22, "percent_of_heat": 2.1}, {"branch": 2, "at": "q = (0, 1/9, 1/9)", "equivalent_wavevectors": 4, "frequency_cm-1": 39, "speed_km_per_s": 3.7, "lifetime_ps": 13, "percent_of_heat": 2.1}], "heat_capacity_weighted_anharmonic_linewidth_percent_of_frequency": 5.8, "that_linewidth_without_four_phonon_scattering_percent": 3.8, "cubic_forces_at_classical_thermal_displacements_percent_of_harmonic": 26, "four_phonon_percent_of_heat_carrying_phonons_scattering": 20, "tunnelling_percent_of_conductivity": 24}, "structure": {"cell": {"a": 6.999, "b": 5.174, "c": 5.025}, "sites": [["Na", "2a", 0, 0.2149, 0], ["Li", "4b", 0.2497, 0.3209, 0.4847], ["As", "2a", 0, 0.8105, 0.4751], ["O", "2a", 0, 0.1332, 0.5384], ["O", "2a", 0, 0.7691, 0.1399], ["O", "4b", 0.1977, 0.6722, 0.6044]], "relaxed_in": "r²SCAN", "starting_structure": "a calculated one from the Materials Project"}, "ground_state": {"method": "r²SCAN", "program": "dft", "energy_above_hull_meV_per_atom": 0, "magnetic_order": "none"}, "notes_on_the_results": {"notes": ["The conductivity would be 22% higher without four-phonon scattering, and 1% lower in the relaxation-time approximation.", "Our own correction for the longest sound waves, which phono3py's mesh samples poorly, gives 10% of the conductivity.", "The grains' walls are taken to scatter every phonon. The conductivity in grains includes 0.70 W/(m K) of tunnelling, which was calculated again with the walls' scattering added to the modes' widths. The values by axis within one grain include tunnelling.", "Tunnelling isn't calculated again for the mean values without four-phonon scattering and with one isotope of each element, but is held at 0.70 W/(m K).", "By the fitted force constants, the lowest optical mode at Γ is 117 cm⁻¹, moving the atoms mostly along a, with 41% of its kinetic energy on O (41% on O3), 31% on As and 29% on Na; and the lowest mode of the waves that double the cell, at q = (0, 1/2, 0), is 73 cm⁻¹, moving the atoms mostly along c, with 41% of its kinetic energy on As, 33% on O (13% on O1 and 12% on O3) and 22% on Na. A mode can be low because its atoms are heavy, so these shares needn't show which atom is held most loosely.", "At 600 K its phonons are strongly damped. Heat then also shifts their frequencies, which is left out, and can change the value by a third or more.", "A separate calculation of its harmonic spectrum, by frozen waves, found no imaginary mode at its own wavevectors."]}, "run_times": {"this_property": ["Drawing of randomly displaced supercells: 2 s on 4 vCPUs (AMD EPYC).", "r²SCAN single point, 26 runs: from 10 s (64 atoms, 4 k-points) to 20 s (48 atoms, 9 k-points) on 4 vCPUs (AMD EPYC), summing to 6.8 min.", "r²SCAN single point, 64 runs: from 7 s (80 atoms, 4 k-points) to 17 s (80 atoms, 2×2×2 k-mesh) on 16 vCPUs (AMD EPYC), summing to 12 min.", "r²SCAN DFPT permittivity and Born charges with their ground state (16 atoms, 72 k-points, further k-points of its own for the field's response): 12 s on 16 vCPUs (AMD EPYC).", "phono3py and FourPhonon, phonon Boltzmann transport with three-phonon scattering and randomly sampled four-phonon processes, after a fit of force constants to given forces (16 atoms, 567 three-phonon q-points): 4.1 min on 16 vCPUs (Intel Xeon).", "Together these used 4.8 vCPU-hours."]}}